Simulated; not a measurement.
{"formula": "RbAgAl2Cl8", "space_group": "P-3", "property": "orbital make-up of the electronic states", "method": {"name": "r²SCAN+rVV10, with Löwdin's projections of the states", "program": "our DFT code", "known_error": "In our tests on 61 crystals, our DFT code and VASP agreed within 0.05 eV on a centre and 1 point on a share nine times in ten, but another choice of orbitals often changes a share by 10 to 60% of itself, and typically moves a centre by 0.1 eV, or by 0.3 for an early metal's d and 0.7 for a metal's p."}, "notes": ["Our DFT code projects the states on free atoms' orbitals, made orthogonal by Löwdin's method, and our own script averages over energy, so counts and shares are approximate.", "A shell's centre is the mean energy of the middle 80% of its filled states, over all its element's atoms, and its marks are the means around their 10% and 90% points. Its count includes its share of the bonds, so a formally empty shell has one too.", "Energies are from the valence-band top, and states are counted down to −12 eV, or −17 for Rb 4p, Al 3p and Cl 3p. A shell may have gaps between its marks, so its centre is a mean and needn't be a level. Weight in a distant band can pull a mark far out, and the centre too.", "The shares of the highest filled and the lowest empty state are means over any states that are degenerate with them. Those within 0.3 eV can differ, since a flatter band nearby can outweigh that state.", "These states are calculated without spin–orbit coupling, which would split Rb 4p.", "The remaining notes are on the crystal's structure and ground state.", "r²SCAN+rVV10 puts Cu's and Ag's filled d levels too high, so such a compound's gap is typically 1 to 2 eV too narrow, and can close."], "caution": "Some of these results are doubtful; see the notes after them.", "values": {"filled_shells": {"Rb 4p": {"electrons_per_atom": 6.0, "centre_eV": -9.52, "lower_mark_eV": -9.6, "upper_mark_eV": -9.5}, "Ag 4d": {"electrons_per_atom": 9.9, "centre_eV": -1.33, "lower_mark_eV": -3.1, "upper_mark_eV": -0.1}, "Al 3p": {"electrons_per_atom": 1.5, "centre_eV": null, "lower_mark_eV": null, "upper_mark_eV": -2.5}, "Cl 3p": {"electrons_per_atom": 5.5, "centre_eV": -2.47, "lower_mark_eV": -4.3, "upper_mark_eV": -1.2}}, "shares_within_0.3_eV_of_the_valence_band_top_percent": {"Ag 4d": 56, "Cl 3p": 41, "Al 3p": 1, "the rest": 2}, "shares_within_0.3_eV_of_the_conduction_band_bottom_percent": {"Cl 3p": 9, "Al 3p": 1, "the rest": 89}, "shares_of_the_highest_filled_state_percent": {"Ag 4d": 52, "Cl 3p": 46, "the rest": 2}, "shares_of_the_lowest_empty_state_percent": {"Cl 3p": 7, "the rest": 92}}, "structure": {"cell": {"a": 6.304, "c": 9.164}, "sites": [["Rb", "1a", 0, 0, 0], ["Ag", "1b", 0, 0, 0.5], ["Al", "2d", "1/3", "2/3", 0.2473], ["Cl", "2d", "1/3", "2/3", 0.0133], ["Cl", "6g", 0.0057, 0.3451, 0.3184]], "relaxed_in": "r²SCAN+rVV10", "starting_structure": "a calculated one from the Alexandria database"}, "ground_state": {"method": "r²SCAN+rVV10", "program": "our DFT code", "energy_above_hull_meV_per_atom": 0, "magnetic_order": "none"}, "notes_on_the_results": {"notes": ["Part of Al 3p lies far down, among the s bands, which pull its lower mark down to −14.8 eV, and can pull its centre too, which comes out at −8.22 eV, so neither is given as a value.", "The highest energy at which Rb 4p holds most of the states is −9.46 eV, and the next band begins 4.00 eV above that.", "The rest of the states lies in shells that aren't named, such as most elements' outer s, or in no orbital, as between the atoms. At the conduction-band bottom it is so large that the named shells are a poor description. Most metals' empty p shells aren't projected on, so their neighbours' counts and shares take in part of that weight."]}, "run_times": {"this_property": ["Our DFT code, r²SCAN+rVV10 single point with density of states (12 atoms, 75 k-points, 600-point k-mesh for the density of states): 22 s on 16 vCPUs (Intel Xeon)."]}}